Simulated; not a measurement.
{"formula": "Hf2Mn3Ru", "space_group": "P6_3/mmc", "property": "a calculation that gave no result", "of": {"calculation": "magnetocrystalline anisotropy", "settings": {"functional": "r2SCAN", "self-consistent": false}}, "method": {"name": "magnetocrystalline anisotropy, for the crystal as relaxed in r²SCAN", "program": "dft"}, "notes": ["The remaining notes are on the crystal's structure and ground state.", "r²SCAN can give a metal moments that are too large, or that the real one lacks, and can choose the wrong order."], "caution": "The crystal's structure or ground state is in some doubt; see the notes after the results.", "structure": {"cell": {"a": 5.068, "c": 8.43}, "sites": [["Hf", "4f", "1/3", "2/3", 0.0678], ["Mn", "6h", 0.8293, 0.6586, 0.25], ["Ru", "2a", 0, 0, 0]], "relaxed_in": "r²SCAN", "starting_structure": "a calculated one from the Alexandria database"}, "ground_state": {"method": "r²SCAN", "program": "dft", "energy_above_hull_meV_per_atom": 72, "magnetic_order": "antiferromagnetic"}, "notes_on_the_results": {"notes": ["The anisotropy is not settled, since the spins' response to spin–orbit coupling comes out unstable. An unstable response may be the method's fault, or the calculated collinear order may be no minimum.", "The remaining notes are on the crystal's structure and ground state.", "A non-collinear magnetic order, of which none was calculated, is likely to be lower.", "In its magnetic order, a distortion strains the crystal by up to 1.2% and shifts atoms by up to 0.04 Å, which is averaged out in the structure that is given."]}, "run_times": {"this_calculation": ["r²SCAN single point with force-theorem magnetic anisotropy, stopped by an error, 3 runs (24 atoms, 108 k-points, spin-polarised): 71 s to 3.3 min each on 16 vCPUs, summing to 7.5 min."]}}